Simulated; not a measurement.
{"formula": "Ba3Ag3Sn", "space_group": "C2/m", "property": "electric field gradients and quadrupole couplings", "method": {"name": "r²SCAN", "program": "dft", "known_error": "In our tests on 74 crystals, 83 quadrupole couplings of various elements lay typically 10% from the measured ones, and within 25% four times in five, though small ones can be far off."}, "notes": ["The gradients are for atoms at rest. Vzz is the tensor's principal value of largest size. A coupling is the size of eQVzz/h, for the isotope's tabulated quadrupole moment Q (Stone, IAEA, INDC(NDS)-0833, 2021). A site's number counts its element's sites in the structure's order.", "Spin–orbit coupling is left out, which can move the gradients at and beside Sn. In our tests it moved some heavy elements' by next to nothing, and Bi's in Bi₂Se₃ by over half."], "caution": "Some of these results are doubtful; see the notes after them.", "structure": {"cell": {"a": 12.322, "b": 4.875, "c": 17.358, "beta": 107.82}, "sites": [["Ba", "4i", 0.0448, 0, 0.2743], ["Ba", "4i", 0.1726, 0, 0.5755], ["Ba", "4i", 0.3219, 0, 0.9097], ["Ag", "4i", 0.0491, 0, 0.9363], ["Ag", "4i", 0.3422, 0, 0.2756], ["Ag", "4i", 0.4704, 0, 0.5746], ["Sn", "4i", 0.4069, 0, 0.1299]], "relaxed_in": "r²SCAN", "starting_structure": "a calculated one from the Alexandria database"}, "values": {"sites": {"Ba1": {"Vzz_1e21_V_per_m2": 6.89, "asymmetry": 0.36, "Vzz_axis": "at 79° to its shortest bond (to Ag)", "isotope": "137Ba", "quadrupole_coupling_size_MHz": 39.3, "highest_NQR_line_MHz": 20.1}, "Ba2": {"Vzz_1e21_V_per_m2": -4.74, "asymmetry": 0.44, "Vzz_axis": "along b", "isotope": "137Ba", "quadrupole_coupling_size_MHz": 27.1, "highest_NQR_line_MHz": 14.0}, "Ba3": {"Vzz_1e21_V_per_m2": -6.87, "asymmetry": 0.35, "Vzz_axis": "at 16° to its shortest bond (to Ag)", "isotope": "137Ba", "quadrupole_coupling_size_MHz": 39.2, "highest_NQR_line_MHz": 20.0}, "Ag1": {"Vzz_1e21_V_per_m2": 15.5, "asymmetry": 0.55}, "Ag2": {"Vzz_1e21_V_per_m2": -12.2, "asymmetry": 0.36}, "Ag3": {"Vzz_1e21_V_per_m2": -5.52, "asymmetry": 0.84}, "Sn": {"Vzz_1e21_V_per_m2": 8.81, "asymmetry": 0.8}}}, "ground_state": {"method": "r²SCAN", "program": "dft", "energy_above_hull_meV_per_atom": 96, "magnetic_order": "none"}, "notes_on_the_results": {"notes": ["At Ag1, Ag2, Ag3 and Sn, a coarser mesh of k-points may change the gradient by up to a quarter, or by 0.04 × 10²¹ V/m² where it is small.", "Where the asymmetry is near 1, Vzz's sign and axis say little."]}, "run_times": {"this_property": ["r²SCAN single point with electric field gradients, 2 runs (14 atoms): 24 s (200 k-points) and 46 s (432 k-points) on 16 vCPUs (Intel Xeon)."]}}